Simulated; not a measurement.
{"formula": "CdIn2GeAs4", "space_group": "I-42m", "property": "point defect", "of": {"defect": "In on Cd's site"}, "method": {"name": "r²SCAN+rVV10 supercell at one k-point, searched from several starting structures in PBEsol, corrected for its size, and set against HSE06's band edges", "program": "VASP 6.6.1, with our DFT code for the band edges and the permittivity, and pydefect 0.10.1 for the correction", "known_error": "This sort of defect wasn't checked systematically, but donors' levels deeper than 0.1 eV were 0.4 eV from measured ones on average, and anion vacancies' 0.6 eV; formation energies were 0.5 eV off for Schottky and Frenkel pairs, nearly all in halides, and a like calculation of neutral oxygen vacancies was 0.8 eV off."}, "notes": ["Charges from +1 to −1 were calculated, in a supercell of 48 atoms whose images lie 11.2 Å apart. There, at one mean-value k-point, away from Γ, VASP relaxed seven defect structures with PBEsol, and then, with r²SCAN+rVV10, the best at each charge that the defect held. A relaxation stops, often at its first step in the second functional, once it is predicted to gain under 4 meV more in the first or 8 meV in the second, and that gain is counted. One that runs out of steps may have up to 50 meV left. The size correction (after Kumagai and Oba) uses a static permittivity of 15.4 to 15.5 by axis, from our DFT code's perturbation theory with r²SCAN. That functional gives this crystal a direct gap of only 0.16 eV, so the permittivity is a rough one, from a coarse k-mesh that avoids the points of high symmetry."], "caution": "Some of these results are doubtful; see the notes after them.", "values": {"host_band_gap_eV": 0.47, "stable_charges": [1, 0], "transition_levels": [{"charges": "+1/0", "above_valence_band_eV": 0.46, "below_conduction_band_eV": 0.0, "kind": "shallow donor"}], "formation_energy_with_fermi_level_at_valence_band_top_eV": {"+1": -0.25, "0": 0.22}, "formation_energy_with_fermi_level_in_mid_gap_eV": -0.01, "growth_for_these_energies": {"favours_the_defect": "most", "chemical_potentials_from_elements_at_0_K_eV": {"In": -0.61, "Cd": -0.31}, "in_equilibrium_with": ["the phases into which the crystal would decompose, in its place", "solid InAs from the Materials Project", "solid GeAs from the Materials Project"]}, "opposite_growth": {"chemical_potentials_from_elements_at_0_K_eV": {"In": -0.6, "Cd": -0.17}, "in_equilibrium_with": ["the phases into which the crystal would decompose, in its place", "solid CdGeAs₂ from the Materials Project", "solid CdAs from the Materials Project"], "adds_to_formation_energy_eV": 0.13}}, "structure": {"cell": {"a": 6.024, "c": 11.69}, "sites": [["Cd", "2a", 0, 0, 0], ["In", "4d", 0, 0.5, 0.25], ["Ge", "2b", 0, 0, 0.5], ["As", "8i", 0.235, 0.235, 0.3811]], "relaxed_in": "r²SCAN+rVV10", "starting_structure": "a calculated one from the Alexandria database"}, "ground_state": {"method": "r²SCAN+rVV10", "program": "our DFT code", "energy_above_hull_meV_per_atom": 6, "magnetic_order": "none"}, "notes_on_the_results": {"notes": ["Aligned by the mean electrostatic potential, HSE06's valence-band top lies 0.14 eV below r²SCAN+rVV10's, and its conduction-band bottom 0.18 eV above r²SCAN+rVV10's, whose gap is 0.14 eV with the supercell's settings. Unless it is said below, a deep level stays put while those edges move, so its depth changes by that edge's shift.", "The level (+1/0) is shallow: no deeper state of its electron was found by a search that began in PBEsol, and a hydrogen-like model with a calculated band mass of 0.051 free-electron masses binds it by under 0.01 eV.", "At a charge of +1, it has 4 As at 2.66 Å, where Cd had 4 As at 2.65 Å.", "These energies put the crystal 6 meV per atom above its competing phases of other formulas, which is within the functional's error, so it is taken as level with them, which narrows the chemical potentials' range or fixes them.", "At a charge of −1 the extra electrons spread widely from each of the search's usual starting structures that settled in PBEsol, whose conduction band lies too low. So three distorted starting structures were relaxed again at a k-point where that band lies 0.34 eV higher. The lowest structure that kept those electrons localised wasn't the best at that charge back at the usual k-point. A DX centre isn't ruled out.", "With the Fermi level at the valence-band top, the formation energy is 2.82 eV at a charge of −1. By these runs that charge is never stable, and in a larger cell the defect may not keep it.", "With the Fermi level less than 0.25 eV above the valence-band top its energy is below zero, so it would form until it had pushed the Fermi level back.", "With so narrow a gap in r²SCAN the bands are far from parabolic, so the band mass is rough, and so is a shallow level's depth. Only the nearest neighbours are listed, so longer bonds may be left out.", "The remaining notes are on the crystal's structure and ground state.", "In r²SCAN+rVV10, a gap as narrow as this crystal's is often half the real one, or less."]}, "run_times": {"this_property": ["Our DFT code, r²SCAN single point, 2 runs (8 atoms): 11 s (75 k-points) and 14 s (200 k-points) on 4 vCPUs (AMD EPYC).", "Our DFT code, r²SCAN single point with band energies, 5 runs (8 atoms, 5×5×5 k-mesh): from 8 s (bands at 4 k-points) to 22 s (bands at 70 k-points) on 4 vCPUs (AMD EPYC), summing to 64 s.", "Our DFT code, HSE06 single point (8 atoms, 75 k-points): 41 s on 16 vCPUs (AMD EPYC).", "Our DFT code, HSE06 single point with band energies (8 atoms, 75 k-points, bands at 3 k-points): 69 s on 16 vCPUs (AMD EPYC).", "Our DFT code, r²SCAN DFPT permittivity and Born charges with their ground state (8 atoms, 75 k-points): 11 min on 4 vCPUs (AMD EPYC).", "Our DFT code, r²SCAN DFPT Γ-point phonons with their ground state (8 atoms, 75 k-points): 10 min on 16 vCPUs (AMD EPYC).", "pydefect, finite-size charge corrections, 8 runs: 2 to 3 s each on 4 vCPUs, summing to 18 s.", "Its runs, timed or not, include those on the perfect crystal, and any on an element, but not those behind its hull of competing phases."]}}